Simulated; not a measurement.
{"formula": "Ba2Ag2Zn3", "space_group": "C2/m", "property": "plasma frequency and Fermi velocity", "method": {"name": "r²SCAN", "program": "The DFT code and BoltzTraP2 26.3.1", "known_error": "In our tests on 28 metals, its plasma frequencies missed the measured ones by 13% in the median and were mostly too high, most of all in the magnets Fe and FeSn, at 1.7 and 2.6 times the measured."}, "notes": ["BoltzTraP2 interpolated the bands from 853 irreducible k-points. The sums over the Fermi surface are at 300 K, without spin–orbit coupling. The plasma frequency is Drude's, unscreened. All electrons are taken to have one mean free path λ, which isn't calculated. Correlations that make electrons heavier are left out."], "structure": {"cell": {"a": 11.871, "b": 4.634, "c": 7.221, "beta": 105.73}, "sites": [["Ba", "4i", 0.3151, 0, 0.2777], ["Ag", "4i", 0.4194, 0, 0.8105], ["Zn", "2a", 0, 0, 0], ["Zn", "4i", 0.0418, 0, 0.358]], "relaxed_in": "r²SCAN", "starting_structure": "a calculated one from the Alexandria database"}, "values": {"plasma_frequency_eV": 3.44, "rms_fermi_velocity_1e5_m_per_s": 4.44, "resistivity_times_mean_free_path_1e-16_ohm_m2": 20.8, "lowest_plasma_frequency_eV": 2.27, "highest_plasma_frequency_eV": 3.93, "resistivity_times_mean_free_path_along_best_axis_1e-16_ohm_m2": 16.5, "resistivity_times_mean_free_path_along_worst_axis_1e-16_ohm_m2": 36.2}, "ground_state": {"method": "r²SCAN", "program": "dft", "energy_above_hull_meV_per_atom": 37, "magnetic_order": "none"}, "notes_on_the_results": {"notes": ["The plasma frequency is 3.93 eV along b, 3.85 at 7° from the normal to the ab plane and 2.27 at 7° from a, with a root mean square of 3.44. On their own k-mesh, these sums have 0.63 states per eV and atom at the Fermi level.", "The resistivity times λ is 16.5 × 10⁻¹⁶ Ω m² at 4° from the normal to the ab plane, 17.8 along b and 36.2 at 4° from a, with a harmonic mean of 20.8."]}, "run_times": {"this_property": ["r²SCAN single point with band energies, 5 runs (7 atoms, 240 k-points): from 10 s (bands at 121 k-points) to 23 s (bands at 853 k-points) on 16 vCPUs, summing to 85 s.", "BoltzTraP2, band interpolation and Boltzmann transport, 3 runs (7 atoms, 4 bands): from 4 s (121 irreducible k-points) to 9 s (853 irreducible k-points) on 4 vCPUs (AMD EPYC), summing to 19 s.", "Together these used 24 vCPU-minutes."]}}